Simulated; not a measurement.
{"formula": "Ba2Pd6ZnSn", "space_group": "C2/m", "property": "electric field gradients and quadrupole couplings", "method": {"name": "r²SCAN", "program": "our DFT code", "known_error": "In our tests on 74 crystals, 83 quadrupole couplings of various elements lay typically 10% from the measured ones, and within 25% four times in five, though small ones can be far off."}, "notes": ["The gradients are for atoms at rest. Vzz is the tensor's principal value of largest size. A coupling is the size of eQVzz/h, for the isotope's tabulated quadrupole moment Q (Stone, IAEA, INDC(NDS)-0833, 2021). A site's number counts its element's sites in the structure's order.", "Spin–orbit coupling is left out, which can move the gradients at and beside Sn. In our tests it moved some heavy elements' by next to nothing, and Bi's in Bi₂Se₃ by over half."], "caution": "Some of these results are doubtful; see the notes after them.", "structure": {"cell": {"a": 12.547, "b": 5.684, "c": 8.616, "beta": 132.14}, "sites": [["Ba", "4i", 0.2588, 0, 0.7127], ["Pd", "4i", 0.247, 0, 0.1022], ["Pd", "8j", 0.0214, 0.2422, 0.772], ["Zn", "2a", 0, 0, 0], ["Sn", "2d", 0, 0.5, 0.5]], "relaxed_in": "r²SCAN", "starting_structure": "a calculated one from the Alexandria database"}, "values": {"sites": {"Ba": {"Vzz_1e21_V_per_m2": 1.56, "asymmetry": 0.08, "isotope": "137Ba", "quadrupole_coupling_size_MHz": 8.9, "highest_NQR_line_MHz": 4.45}, "Pd1": {"Vzz_1e21_V_per_m2": -8.75, "asymmetry": 0.47, "isotope": "105Pd", "quadrupole_coupling_size_MHz": 140, "highest_NQR_line_MHz": 40.3}, "Pd2": {"Vzz_1e21_V_per_m2": -10.6, "asymmetry": 0.34, "isotope": "105Pd", "quadrupole_coupling_size_MHz": 169, "highest_NQR_line_MHz": 49.7}, "Zn": {"Vzz_1e21_V_per_m2": -9.8, "asymmetry": 0.18, "Vzz_axis": "at 37° to its shortest bond (to Pd)", "isotope": "67Zn", "quadrupole_coupling_size_MHz": 28.9, "highest_NQR_line_MHz": 8.62}, "Sn": {"Vzz_1e21_V_per_m2": -20.5, "asymmetry": 0.04}}}, "ground_state": {"method": "r²SCAN", "program": "our DFT code", "energy_above_hull_meV_per_atom": 64, "magnetic_order": "none"}, "notes_on_the_results": {"notes": ["The gradient at Pd1 and Pd2 is what is left of large parts that cancel. In our repeats of gradients over 0.3 × 10²¹ V/m² that passed our other checks, our DFT code's and VASP's sizes differed by over a quarter at 3 of 36 sites of Pd and 12 of 55 of Pt.", "At Ba, Pd1, Pd2 and Sn, a coarser mesh of k-points may change the gradient by up to a quarter, or by 0.04 × 10²¹ V/m² where it is small."]}, "run_times": {"this_property": ["Our DFT code, r²SCAN single point with electric field gradients, 2 runs (10 atoms): 43 s (2,025 k-points) and 51 s (864 k-points) on 16 vCPUs."]}}